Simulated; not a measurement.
{"reaction": "CoCl2(tmeda) + SiH4 → CoHCl(tmeda) + SiH3Cl", "what": "Exchange of Cl in dichloro(tetramethylethylenediamine)cobalt with SiH4, giving the hydride and SiH3–Cl, in the gas", "ligands": {"tmeda": "tetramethylethylenediamine"}, "about": "Each species is calculated as one uncharged molecule in vacuum, in its lowest form found, whatever its form in a real solid, liquid or vapour. Molecules are chosen to fill series, and some have never been made.", "series": ["Exchange of Cl in CoCl2(tmeda) with a co-reactant, in the gas"], "method": {"program": "The DFT code, in Gaussian basis sets, with all electrons and scalar relativity (X2C).", "structures": "Shapes, conformers and spins were searched with the learned potential OrbMol-v2. The lowest few of each spin were then relaxed in PBE0-D3(BJ), which also gave the harmonic vibrations. That used x2c-TZVPPall on C and H, and the energies' basis on other atoms.", "energies": "Single points on those structures, each with a search for lower electronic states, in x2c-TZVPPall (quadruple zeta from K on) with added diffuse functions, and with no counterpoise correction. Open shells are unrestricted, and so is a singlet where that lowers it. Each species has the spin that is lowest in ωB97M-V, which is the main method. ωB97M(2) is a double hybrid. Its second-order term can fail badly for a partly filled d shell, above all in the first row.", "CCSD(T)": "On restricted Hartree–Fock orbitals, in x2c-TZVPPall, plus MP2's change on going to x2c-QZVPPall with added diffuse functions. Hf to Hg instead have cc-pwCVTZ-PP and cc-pwCVQZ-PP, with core potentials. The valence is correlated, with any shells just under it, and the rest is frozen. It isn't extrapolated to a complete basis.", "thermal_terms": "An ideal gas at 1 bar, of rigid rotors with PBE0-D3(BJ)'s unscaled harmonic vibrations. The entropy of modes under about 100 cm⁻¹ is damped by Grimme's formula. Only one conformer counts, so entropies and free energies of floppy molecules are rough. All the methods share these terms, and the spin–orbit shift.", "charges_and_bond_orders": "Intrinsic charges and spin populations come from the DFT code's own form of intrinsic atomic orbitals, and bond orders are Wiberg–Mayer indices in similar orbitals.", "spin_orbit_coupling": "Only degenerate radicals' first-order lowering is counted, from their PBE0 orbitals, or for a free atom from the DFT code's built-in PBE atom."}, "check_against_measurements": "This reaction counts as unchecked, as the check had too few cases like it. On 30 measured exchange enthalpies (nearly all the mean, per ligand, of replacing all of a centre's halides, methyls or hydrides with HF or water), ωB97M-V is off by a mean of 5 kJ/mol (11%), and passes the marks that were set beforehand.", "check_of_the_search": "Of 139 random reactions that were searched again, with 2.5 times the effort and other random starts, 0 of 263 species and 2 of 32 saddles came out over 4 kJ/mol lower. The largest fall in a barrier was 41 kJ/mol (13%). The reaction enthalpies moved by a mean of 0.1 kJ/mol (0.04%). That leaves out 1 whose repeat hadn't ended.", "products_less_reactants": {"enthalpy_at_298_K_kJ_per_mol": {"ωB97M-V": 93.0, "PBE0-D3(BJ)": 95.1, "r²SCAN-D4": 92.0, "ωB97M(2)": 94.9, "CCSD(T)": 94.0}, "agreement": "The 5 values agree on its sign. They span 3 kJ/mol, or 3% of ωB97M-V's.", "its_parts_kJ_per_mol": {"ωB97M-V electronic energy": 97.0, "spin–orbit shift": 0.0, "PBE0-D3(BJ) zero-point energy": -1.8, "heating to 298 K": -2.1}, "PBE0-D3(BJ)_entropy_at_298_K_J_per_mol_K": 25, "ωB97M-V_Gibbs_energy_at_1_bar_kJ_per_mol": {"298 K": 85, "500 K": 79, "700 K": 73}, "D3(BJ)_dispersion's_part_of_PBE0's_value_kJ_per_mol": 5.1}, "barrier": {"path": "One step, in the reactant's spin, in which one molecule of silane passes a hydrogen to the centre and takes the ligand, through a four-membered ring. No other mechanism was searched, and one may be faster. Oxidative addition followed by reductive elimination, a common path on a centre with d electrons to spare, wasn't searched.", "search": "It's the lowest found in 24 tries with the learned potential OrbMol-v2, refined in PBE0-D3(BJ). Only the potential's own saddle, which lies close by, was followed downhill to both sides.", "check_against_measurements": "This kind of step is unchecked, as the check had no such case. A check on 9 measured activation energies (of β-hydride elimination from alkyls of B, Al and Ga, and of the decay of SiH4, Si2H6 and GeH4) missed its marks, as only 5 gave a saddle in PBE0. With ωB97M-V added for such saddles, 9 of the same cases give one, and ωB97M-V is off by a mean of 10 kJ/mol (6.3%), and most on Si2H6, whose saddle lies under its products. Its changes between like molecules are 83% off, and too few are clear for a verdict.", "from_the_separate_reactants_to_the_saddle_without_tunnelling": {"enthalpy_at_298_K_kJ_per_mol": {"ωB97M-V": 109.1, "PBE0-D3(BJ)": 99.7, "r²SCAN-D4": 95.3, "ωB97M(2)": 113.6}, "agreement": "The 4 values agree on its sign. They span 18 kJ/mol, or 17% of ωB97M-V's.", "its_parts_kJ_per_mol": {"ωB97M-V electronic energy": 105.7, "spin–orbit shift": 0.0, "PBE0-D3(BJ) zero-point energy": 7.5, "heating to 298 K": -4.2}, "PBE0-D3(BJ)_entropy_at_298_K_J_per_mol_K": -156, "ωB97M-V_Gibbs_energy_at_1_bar_kJ_per_mol": {"298 K": 155, "500 K": 188, "700 K": 220}, "D3(BJ)_dispersion's_part_of_PBE0's_value_kJ_per_mol": -20.1}, "saddle_in_PBE0-D3(BJ)": {"imaginary_wavenumber_cm⁻¹": 192, "breaking": [{"bond": "Si–H", "length_Å": 1.627, "order": 0.59}, {"bond": "Co–Cl", "length_Å": 2.866, "order": 0.11}], "forming": [{"bond": "Co–H", "length_Å": 1.719, "order": 0.2}, {"bond": "Cl–Si", "length_Å": 2.318, "order": 0.49}], "moving_hydrogen's_intrinsic_charge_e": -0.25, "centre's_intrinsic_charge_e": 1.18, "atoms_Å": "Co 0.000 0.000 0.000; Cl -2.102 0.163 -0.745; Cl 2.357 0.371 1.587; C 2.125 1.250 -1.776; N 1.136 0.171 -1.822; C 0.265 0.390 -2.981; C 1.809 -1.131 -1.914; C 0.865 -2.258 -1.557; N 0.394 -2.134 -0.170; C -0.852 -2.885 0.012; C 1.393 -2.664 0.761; H 2.728 1.261 -2.693; H 2.771 1.123 -0.910; H 1.608 2.204 -1.685; H 0.860 0.398 -3.902; H -0.247 1.344 -2.869; H -0.504 -0.375 -3.040; H 2.216 -1.285 -2.922; H 2.651 -1.114 -1.219; H -0.011 -2.231 -2.206; H 1.356 -3.226 -1.712; H -0.694 -3.950 -0.199; H -1.623 -2.481 -0.640; H -1.187 -2.776 1.042; H 1.070 -2.481 1.784; H 1.513 -3.744 0.608; H 2.350 -2.168 0.628; Si 0.225 0.936 2.300; H 0.228 1.515 0.780; H -0.700 2.063 2.641; H 0.733 0.573 3.656; H -0.625 -0.273 1.902"}}, "rates": {"method": "Transition-state theory for this one path, with no tunnelling or recrossing, for a free precursor molecule in 100 Pa of the co-reactant. It's capped where the step or its reverse would outrun the collisions of hard spheres 5 Å across. Oxidative addition followed by reductive elimination, a common path on a centre with d electrons to spare, wasn't searched. It's the forward rate alone, in the high-pressure limit, so a small molecule at a reactor's pressure can be far slower, and a surface far faster. The rates aren't checked against measurements, and an error of 10 kJ/mol changes one 8-fold at 300 °C. The methods share their entropies, whose error can be tenfold too, and isn't in the spread.", "200 °C": {"log10_of_the_rate_per_s": {"ωB97M-V": -10.3, "PBE0-D3(BJ)": -9.2, "r²SCAN-D4": -8.7, "ωB97M(2)": -10.8}, "spread_across_methods_in_powers_of_ten": 2.0, "in_ωB97M-V": {"set_by": "the saddle", "ΔH_kJ_per_mol": 109, "log10_of_the_prefactor_of_exp(−ΔH/RT)_per_s": 1.8}}, "300 °C": {"log10_of_the_rate_per_s": {"ωB97M-V": -8.1, "PBE0-D3(BJ)": -7.3, "r²SCAN-D4": -6.9, "ωB97M(2)": -8.5}, "spread_across_methods_in_powers_of_ten": 1.7, "in_ωB97M-V": {"set_by": "the saddle", "ΔH_kJ_per_mol": 109, "log10_of_the_prefactor_of_exp(−ΔH/RT)_per_s": 1.9}}, "400 °C": {"log10_of_the_rate_per_s": {"ωB97M-V": -6.6, "PBE0-D3(BJ)": -5.9, "r²SCAN-D4": -5.5, "ωB97M(2)": -6.9}, "spread_across_methods_in_powers_of_ten": 1.4, "in_ωB97M-V": {"set_by": "the saddle", "ΔH_kJ_per_mol": 110, "log10_of_the_prefactor_of_exp(−ΔH/RT)_per_s": 1.9}}}, "species": [{"species": "CoCl2(tmeda)", "name": "dichloro(tetramethylethylenediamine)cobalt", "formula": "C6H16Cl2CoN2", "spin": "quartet", "⟨S²⟩_in_ωB97M-V": 3.757, "spins_tried": ["doublet", "quartet"], "starts_relaxed": {"by the learned potential": 46, "by DFT, until clearly higher": 3}, "in_PBE0-D3(BJ)": {"bonds_to_the_centre": [{"ligand": "Cl", "count": 2, "distances_Å": {"Co–Cl": 2.201}, "bond_order": 0.48, "relaxed_force_constant_N_per_m": 162, "ligand's_intrinsic_charge_e": -0.7}, {"ligand": "tmeda", "count": 1, "binds": "by 2 of its 2 possible donor atoms", "distances_Å": {"Co–N": [2.127, 2.128]}, "sum_of_those_bonds'_orders": 0.47, "ligand's_intrinsic_charge_e": 0.23}], "angles_degrees": {"Cl–Co–Cl": [131], "Cl–Co–N": [107, 108], "N–Co–N": [87]}, "centre's_charge_e": {"intrinsic": 1.18, "Bader": 1.18}, "centre's_intrinsic_spin_population": 2.68, "dipole_moment_D": 8.48, "highest_filled_level_eV": -6.47, "orbital_gap_eV": 5.11, "zero_point_energy_kJ_per_mol": 602.7, "entropy_at_298_K_J_per_mol_K": 511, "strongest_harmonic_infrared_bands_[cm⁻¹,km/mol]": [[393, 78], [1496, 102], [1502, 44], [3016, 193], [3028, 98]], "atoms_Å": "Co 0.000 0.000 0.000; Cl -1.974 0.817 -0.529; Cl 1.358 0.502 1.657; C -1.519 -2.591 0.071; N -0.146 -2.120 -0.114; C 0.728 -2.763 0.870; C 0.309 -2.389 -1.485; C 1.498 -1.525 -1.857; N 1.171 -0.094 -1.773; C 2.393 0.705 -1.671; C 0.399 0.340 -2.940; H -1.589 -3.672 -0.101; H -2.182 -2.060 -0.609; H -1.837 -2.374 1.089; H 0.708 -3.853 0.745; H 0.392 -2.503 1.871; H 1.749 -2.401 0.772; H 0.567 -3.449 -1.607; H -0.527 -2.182 -2.155; H 2.325 -1.713 -1.170; H 1.847 -1.785 -2.864; H 3.034 0.554 -2.549; H 2.931 0.435 -0.764; H 2.127 1.758 -1.603; H 0.131 1.388 -2.821; H 0.986 0.211 -3.857; H -0.530 -0.219 -3.016"}}, {"species": "SiH4", "name": "silane", "formula": "H4Si", "smiles": "[SiH4]", "spin": "singlet"}, {"species": "CoHCl(tmeda)", "name": "chlorohydrido(tetramethylethylenediamine)cobalt", "formula": "C6H17ClCoN2", "spin": "quartet", "⟨S²⟩_in_ωB97M-V": 3.758, "spins_tried": ["doublet", "quartet"], "electronic_energies_of_other_low_spins_over_this_one_kJ_per_mol": {"doublet": {"ωB97M-V": 49.7, "PBE0-D3(BJ)": 56.8, "r²SCAN-D4": 29.1, "ωB97M(2)": 1.1}}, "starts_relaxed": {"by the learned potential": 82, "by DFT, until clearly higher": 4}, "in_PBE0-D3(BJ)": {"bonds_to_the_centre": [{"ligand": "H", "count": 1, "distances_Å": {"Co–H": 1.593}, "bond_order": 0.65, "relaxed_force_constant_N_per_m": 168, "ligand's_intrinsic_charge_e": -0.51}, {"ligand": "Cl", "count": 1, "distances_Å": {"Co–Cl": 2.228}, "bond_order": 0.42, "relaxed_force_constant_N_per_m": 142, "ligand's_intrinsic_charge_e": -0.73}, {"ligand": "tmeda", "count": 1, "binds": "by 2 of its 2 possible donor atoms", "distances_Å": {"Co–N": [2.145, 2.157]}, "sum_of_those_bonds'_orders": 0.41, "ligand's_intrinsic_charge_e": 0.19}], "angles_degrees": {"Cl–Co–H": [129], "Cl–Co–N": [104, 105], "H–Co–N": [111, 112], "N–Co–N": [86]}, "centre's_charge_e": {"intrinsic": 1.05, "Bader": 1.03}, "centre's_intrinsic_spin_population": 2.69, "dipole_moment_D": 7.86, "highest_filled_level_eV": -5.81, "orbital_gap_eV": 4.92, "zero_point_energy_kJ_per_mol": 613.7, "entropy_at_298_K_J_per_mol_K": 490, "strongest_harmonic_infrared_bands_[cm⁻¹,km/mol]": [[433, 112], [444, 99], [1712, 321], [3007, 234], [3022, 96]], "atoms_Å": "Co 0.000 0.000 0.000; H -0.213 0.945 -1.265; Cl 1.877 -0.500 1.090; C -0.058 -3.006 -0.336; N -0.993 -1.887 -0.234; C -1.851 -1.850 -1.415; C -1.776 -1.986 1.003; C -2.446 -0.671 1.348; N -1.462 0.404 1.534; C -0.864 0.342 2.867; C -2.081 1.712 1.330; H 0.631 -2.980 0.506; H 0.525 -2.903 -1.250; H -0.592 -3.965 -0.361; H -2.512 -0.986 -1.386; H -2.454 -2.765 -1.492; H -1.229 -1.751 -2.303; H -1.088 -2.272 1.799; H -2.533 -2.778 0.924; H -3.119 -0.373 0.543; H -3.062 -0.794 2.249; H -1.628 0.503 3.640; H -0.378 -0.618 3.023; H -0.093 1.105 2.951; H -2.899 1.881 2.043; H -2.459 1.784 0.312; H -1.329 2.488 1.465"}}, {"species": "SiH3Cl", "name": "chlorosilane", "formula": "H3ClSi", "spin": "singlet", "starts_relaxed": {"by the learned potential": 16, "by DFT, until clearly higher": 3}, "in_PBE0-D3(BJ)": {"bonds_to_the_centre": [{"ligand": "H", "count": 3, "distances_Å": {"Si–H": 1.48}, "bond_order": 0.94, "relaxed_force_constant_N_per_m": 290, "ligand's_intrinsic_charge_e": -0.12}, {"ligand": "Cl", "count": 1, "distances_Å": {"Si–Cl": 2.055}, "bond_order": 0.91, "relaxed_force_constant_N_per_m": 284, "ligand's_intrinsic_charge_e": -0.34}], "angles_degrees": {"Cl–Si–H": [108], "H–Si–H": [110]}, "centre's_charge_e": {"intrinsic": 0.7, "Bader": 2.76}, "dipole_moment_D": 1.29, "highest_filled_level_eV": -9.04, "orbital_gap_eV": 8.58, "zero_point_energy_kJ_per_mol": 68.4, "entropy_at_298_K_J_per_mol_K": 251, "strongest_harmonic_infrared_bands_[cm⁻¹,km/mol]": [[548, 68], [654, 44], [940, 341], [2242, 52], [2255, 182]], "atoms_Å": "Si 0.000 0.000 0.000; H 1.077 -0.801 -0.624; H 0.398 1.422 0.091; H -0.330 -0.532 1.341; Cl -1.676 -0.131 -1.182"}}], "run_times": ["search over shapes, conformers and spins, with the learned potential OrbMol-v2, 4 runs (5 to 27 atoms): 10 to 606 s each on 4 vCPUs (AMD EPYC).", "PBE0-D3(BJ) relaxations and vibrations, in the DFT code, 2 runs (27 atoms): 977 to 1,412 s each on 16 vCPUs (AMD EPYC).", "single points in four functionals, with PBE0's charges and bond orders, in the DFT code, 4 runs (27 to 32 atoms): 304 to 668 s each on 16 vCPUs (AMD EPYC).", "PBE0-D3(BJ) relaxations and vibrations, in the DFT code, 2 runs (5 atoms): 10 to 22 s each on 4 vCPUs (AMD EPYC).", "single points in four functionals, with PBE0's charges and bond orders, in the DFT code, 2 runs (5 atoms): 12 s each on 4 vCPUs (AMD EPYC).", "CCSD(T) in a triple-zeta basis, and MP2 in a quadruple-zeta one, in the DFT code, 2 runs (27 atoms): 186 to 471 s each on one H200.", "CCSD(T) in a triple-zeta basis, and MP2 in a quadruple-zeta one, in the DFT code, 2 runs (5 atoms): 5 to 6 s each on 4 vCPUs (AMD EPYC).", "search for the saddle point, with the learned potential OrbMol-v2 (32 atoms): 1,127 s on 4 vCPUs (AMD EPYC).", "PBE0-D3(BJ) saddle search and vibrations, in the DFT code (32 atoms): 1,387 s on 16 vCPUs (AMD EPYC)."]}